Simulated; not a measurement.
{"material": "amorphous SiO₂/largely crystalline HfO₂ with an oxide layer of 50% La and 50% Sm", "family": "dipole layers between amorphous silica and largely crystalline hafnia", "design": {"dopant": "La", "codopant": "Sm", "share": 50}, "added_cations_1e14_per_cm2": {"La": 3.63, "Sm": 3.63}, "method": "Learned potentials made this structure. NEP89 quenched the two films, and PET-MAD relaxed them, and then, with every mass set to 25 u, melted the middle of the stack at 5000 K, held it at 3200 K for 4.5 ps, cooled it to 1400 K in 9 ps and then to 100 K, and relaxed it. r²SCAN in our DFT code at 500 eV (PAW, Γ point, dipole correction) then relaxed it for up to 12 steps, towards 0.12 eV/Å. Atoms tagged 0 stayed where the potentials put them, and those tagged 2 moved as one body. The undoped stacks' and crystalline oxides' values were calculated beforehand in our DFT code, with the same PAW files. A threshold shift is the vacuum step of a blank, which is the same stack with a layer of HfO₂, less this stack's. The learned potential is poor for open 4f shells, so it melted Y in place of Sm, and only the DFT relaxation tells the two apart. There Sm is trivalent, with its 4f electrons held in the core, so their levels are left out of the gap.", "check_against_measurements": "This method missed its check: for six elements, differences between mean shifts were 0.32 V off, where 0.25 was allowed and predicting no change gives 0.44. That supports a large change's direction, and not its size. The other quantities are unchecked. No measured shift was compared for Sm.", "limits": "There is no silicon channel, gate metal or fixed charge, and the layer was put at the interface by hand. The potentials have no explicit long-range electrostatics. PET-MAD's energies favour large dipoles more than r²SCAN's do, so it probably exaggerates differences between layers. The slab's free faces can set its gap. The melt's height is fixed by an assumed volume for each oxide, which the added thickness mostly repeats.", "note": "This is one small glass. Its step scatters from glass to glass by 0.6 to 1.2 V, depending on the layer, so only the mean of many is a prediction. A state's shares are as our DFT code divides it among the atoms, and another division would give other shares.", "caution": "Some of these results are doubtful; see the notes after them.", "zero_of_the_shifts": "The blank only adds HfO₂ to HfO₂, which should shift nothing, yet its vacuum step lies 0.26 ± 0.05 V from that of the stack with no layer, for an unknown cause. So the zero of these shifts is unsure by about that much, and those from the blank were mostly more negative than the measured ones.", "threshold_shift_of_all_cells_V": {"mean": -0.546, "standard_error": 0.072, "cells": 128, "mean_from_the_stack_with_no_layer": -0.282}, "r2SCAN": {"vacuum_step_hafnia_less_silica_eV": -1.105, "slab_gap_eV": 4.119, "highest_filled_state_shares": {"O": 0.93, "Si": 0.02, "Hf": 0.01, "La": 0.03, "Sm": 0.01}, "lowest_empty_state_shares": {"O": 0.43, "Si": 0.0, "Hf": 0.55, "La": 0.02, "Sm": 0.0}, "threshold_shift_V": -0.278, "largest_force_left_eV_per_angstrom": 0.094, "dopants": {"La": {"effective_coordination_number": 5.57, "oxygen_bond_angstrom": 2.449, "share_of_its_oxygens_on_Si": 0.4, "share_of_its_oxygens_on_Hf": 0.64}, "Sm": {"effective_coordination_number": 4.65, "oxygen_bond_angstrom": 2.279, "share_of_its_oxygens_on_Si": 0.63, "share_of_its_oxygens_on_Hf": 0.32}}, "Si_O_Si_bridges": 40, "oxygens_on_one_Si": 17, "O_O_bonds": 0}, "structure_from_the_learned_potentials": {"cell_angstrom": [10.5, 10.5, 30.0], "elements": "O O O O O O O O Si O Si O O O Si O Si O O Si O Si O O Si Si Si O O O Si O O O Si O Si O O O Si O O O O O O O O Si Si Si Si O Si O O O O Si O O Si O Si O Si O O O Si Si Hf O O Hf Hf O O O O Hf O O O O O Hf O Hf O O O O Hf O O Hf O Hf O Hf O O O O O O Hf O O O O Hf Hf Hf O Hf O O Hf O O O Hf O Hf O O O Hf Hf O O Hf O Hf O O O Hf O Hf O O La O Sm O O O O La La O La O Sm Sm O Sm O O O", "tags": "00101010110110110010100000011110010101010110100010100010111100111010101121212222121221211112112121121212221122221211212211212212212211211112121111111111111111111111", "positions_angstrom": [[5.346, 7.885, 5.776], [6.791, 5.822, 6.177], [1.68, 3.612, 10.109], [0.037, 2.566, 6.992], [8.015, 4.539, 12.882], [3.437, 4.273, 8.411], [0.045, 5.868, 19.695], [1.665, 0.792, 6.024], [1.174, 10.124, 12.288], [7.7, 0.377, 10.985], [1.586, 2.216, 6.786], [7.406, 4.969, 10.316], [1.336, 8.609, 11.544], [2.336, 8.826, 7.522], [7.69, 10.053, 9.575], [1.954, 0.74, 11.406], [7.77, 0.373, 6.625], [4.191, 5.452, 6.152], [0.481, 7.937, 18.097], [1.474, 7.513, 7.999], [8.528, 6.931, 11.714], [8.383, 5.905, 6.446], [7.542, 0.557, 8.22], [5.347, 9.317, 7.972], [9.937, 8.491, 6.236], [5.214, 8.133, 9.087], [2.143, 9.734, 6.161], [5.3, 6.753, 17.04], [1.833, 9.972, 13.736], [4.006, 7.954, 10.17], [8.526, 0.45, 12.447], [5.153, 6.782, 8.172], [8.458, 3.424, 8.311], [3.348, 2.477, 12.804], [2.932, 2.97, 9.226], [4.506, 0.167, 11.973], [5.375, 6.476, 6.575], [2.627, 2.762, 15.382], [8.534, 5.994, 8.071], [3.395, 7.492, 12.493], [9.028, 3.075, 6.813], [2.546, 6.137, 15.967], [10.015, 5.15, 9.917], [8.937, 9.77, 6.326], [9.26, 6.888, 16.188], [9.098, 7.178, 5.699], [3.725, 9.862, 5.72], [1.899, 6.135, 7.219], [9.048, 9.26, 9.446], [8.52, 4.809, 9.182], [10.099, 8.165, 16.683], [2.922, 4.879, 6.98], [5.168, 9.394, 6.344], [10.449, 7.977, 7.69], [0.762, 4.634, 10.948], [0.84, 8.941, 5.457], [6.528, 8.766, 9.92], [8.813, 2.005, 12.81], [10.031, 10.251, 12.205], [3.825, 3.017, 14.247], [6.382, 10.398, 5.911], [2.355, 1.893, 8.172], [2.552, 7.434, 11.084], [3.879, 2.185, 10.256], [7.504, 5.687, 11.83], [8.192, 1.866, 6.117], [3.489, 1.338, 11.64], [2.261, 3.598, 6.188], [1.639, 7.329, 9.56], [8.988, 4.465, 5.962], [9.281, 3.52, 13.204], [0.263, 7.463, 19.6], [4.0, 2.374, 24.118], [1.447, 7.83, 20.663], [2.711, 4.128, 24.488], [5.686, 0.619, 18.929], [1.334, 4.126, 23.018], [0.212, 9.377, 22.721], [7.992, 5.87, 22.527], [7.986, 9.372, 22.527], [9.311, 2.782, 18.49], [3.996, 9.374, 24.119], [9.352, 7.93, 20.214], [5.465, 5.876, 22.72], [5.15, 7.625, 24.539], [4.219, 4.082, 20.409], [2.738, 9.375, 22.535], [8.05, 2.48, 20.297], [9.024, 9.369, 17.01], [2.602, 4.268, 16.813], [1.671, 4.102, 20.901], [7.956, 7.623, 24.479], [6.596, 2.405, 18.755], [4.165, 4.58, 14.369], [1.333, 7.628, 23.02], [4.011, 7.556, 20.491], [2.705, 0.625, 24.49], [2.987, 9.342, 20.348], [6.99, 7.489, 20.888], [4.002, 5.874, 24.116], [6.905, 4.311, 16.143], [6.585, 4.126, 23.013], [6.69, 9.454, 18.728], [10.397, 7.627, 24.543], [5.152, 4.125, 24.54], [2.708, 7.628, 24.491], [0.643, 4.509, 17.332], [2.115, 2.847, 18.7], [9.245, 9.374, 24.111], [2.742, 5.878, 22.534], [0.214, 2.377, 22.722], [5.461, 9.377, 22.723], [9.444, 3.904, 20.734], [9.247, 2.376, 24.111], [6.066, 2.461, 16.384], [9.337, 0.846, 17.659], [5.148, 0.626, 24.542], [2.936, 2.341, 20.446], [7.955, 0.628, 24.476], [10.395, 0.626, 24.54], [3.5, 7.447, 17.251], [0.731, 8.64, 15.671], [7.958, 4.128, 24.489], [7.741, 1.265, 16.452], [6.578, 0.627, 23.01], [7.989, 2.384, 22.528], [7.837, 9.305, 20.378], [0.217, 5.878, 22.727], [10.399, 4.124, 24.542], [4.502, 3.581, 17.256], [1.332, 0.626, 23.018], [9.246, 5.874, 24.114], [9.64, 3.731, 14.732], [6.108, 7.941, 14.518], [6.581, 7.626, 23.01], [6.801, 0.655, 20.875], [3.159, 5.74, 20.505], [5.087, 0.662, 17.041], [1.744, 0.63, 20.874], [2.74, 2.373, 22.536], [8.474, 5.798, 20.487], [5.462, 2.377, 22.722], [0.391, 3.875, 19.221], [6.96, 4.217, 20.823], [8.033, 5.471, 18.613], [5.791, 4.975, 18.603], [3.061, 9.143, 18.391], [9.985, 7.719, 10.452], [3.535, 8.648, 15.643], [1.588, 5.974, 11.474], [5.137, 2.139, 14.692], [6.109, 6.189, 12.422], [5.674, 8.734, 12.392], [6.86, 9.448, 15.906], [0.635, 0.87, 17.064], [2.438, 0.248, 16.021], [0.024, 3.926, 12.191], [9.082, 4.778, 16.534], [5.88, 5.79, 14.689], [4.131, 0.645, 20.135], [2.154, 7.692, 14.312], [8.982, 0.454, 19.627], [2.995, 5.732, 18.502], [7.623, 10.132, 13.501]]}, "structure_after_r2SCAN": {"cell_angstrom": [10.5, 10.5, 30.0], "elements": "O O O O O O O O Si O Si O O O Si O Si O O Si O Si O O Si Si Si O O O Si O O O Si O Si O O O Si O O O O O O O O Si Si Si Si O Si O O O O Si O O Si O Si O Si O O O Si Si Hf O O Hf Hf O O O O Hf O O O O O Hf O Hf O O O O Hf O O Hf O Hf O Hf O O O O O O Hf O O O O Hf Hf Hf O Hf O O Hf O O O Hf O Hf O O O Hf Hf O O Hf O Hf O O O Hf O Hf O O La O Sm O O O O La La O La O Sm Sm O Sm O O O", "tags": "00101010110110110010100000011110010101010110100010100010111100111010101121212222121221211112112121121212221122221211212211212212212211211112121111111111111111111111", "positions_angstrom": [[5.346, 7.885, 5.776], [6.791, 5.822, 6.177], [1.679, 3.601, 10.1], [0.037, 2.566, 6.992], [7.965, 4.411, 12.827], [3.437, 4.273, 8.411], [-0.043, 5.758, 19.554], [1.665, 0.792, 6.024], [1.15, 10.089, 12.198], [7.677, 0.345, 10.948], [1.586, 2.216, 6.786], [7.387, 4.945, 10.288], [1.366, 8.544, 11.556], [2.336, 8.826, 7.522], [7.672, 10.037, 9.542], [1.905, 0.652, 11.238], [7.77, 0.373, 6.625], [4.191, 5.452, 6.152], [0.472, 7.771, 17.928], [1.474, 7.513, 7.999], [8.479, 6.851, 11.79], [8.383, 5.905, 6.446], [7.542, 0.557, 8.22], [5.347, 9.317, 7.972], [9.937, 8.491, 6.236], [5.214, 8.133, 9.087], [2.143, 9.734, 6.161], [5.187, 6.682, 16.904], [1.784, 10.0, 13.651], [3.995, 7.969, 10.14], [8.513, 0.366, 12.391], [5.153, 6.782, 8.172], [8.458, 3.424, 8.311], [3.151, 2.391, 12.699], [2.932, 2.97, 9.226], [4.448, 0.122, 11.908], [5.375, 6.476, 6.575], [2.501, 2.603, 15.292], [8.534, 5.994, 8.071], [3.441, 7.416, 12.434], [9.028, 3.075, 6.813], [2.39, 6.05, 15.899], [10.01, 5.14, 9.906], [8.937, 9.77, 6.326], [9.176, 6.906, 16.005], [9.098, 7.178, 5.699], [3.725, 9.862, 5.72], [1.899, 6.135, 7.219], [9.014, 9.244, 9.35], [8.52, 4.809, 9.182], [10.046, 8.13, 16.575], [2.922, 4.879, 6.98], [5.168, 9.394, 6.344], [10.449, 7.977, 7.69], [0.752, 4.614, 10.93], [0.84, 8.941, 5.457], [6.535, 8.735, 9.904], [8.843, 1.906, 12.752], [9.998, 10.128, 12.086], [3.634, 2.943, 14.126], [6.382, 10.398, 5.911], [2.355, 1.893, 8.172], [2.573, 7.396, 11.045], [3.891, 2.164, 10.222], [7.461, 5.6, 11.82], [8.192, 1.866, 6.117], [3.422, 1.272, 11.546], [2.261, 3.598, 6.188], [1.666, 7.291, 9.548], [8.988, 4.465, 5.962], [9.264, 3.431, 13.134], [0.2, 7.345, 19.442], [3.941, 2.28, 23.962], [1.384, 7.704, 20.507], [2.652, 4.033, 24.332], [5.611, 0.525, 18.775], [1.276, 4.032, 22.862], [0.153, 9.282, 22.566], [7.933, 5.775, 22.371], [7.928, 9.277, 22.371], [9.189, 2.742, 18.337], [3.938, 9.28, 23.963], [9.301, 7.873, 20.018], [5.406, 5.781, 22.564], [5.092, 7.53, 24.383], [4.142, 3.991, 20.291], [2.679, 9.28, 22.379], [7.964, 2.393, 20.142], [8.986, 9.292, 17.027], [2.509, 4.153, 16.681], [1.6, 4.014, 20.756], [7.897, 7.529, 24.324], [6.503, 2.308, 18.589], [3.821, 4.534, 14.241], [1.275, 7.533, 22.864], [3.926, 7.48, 20.32], [2.647, 0.53, 24.334], [2.904, 9.268, 20.188], [6.944, 7.411, 20.746], [3.943, 5.78, 23.96], [6.779, 4.204, 16.051], [6.527, 4.032, 22.857], [6.607, 9.351, 18.582], [10.338, 7.533, 24.387], [5.094, 4.031, 24.384], [2.649, 7.533, 24.335], [0.582, 4.42, 17.239], [2.056, 2.742, 18.566], [9.186, 9.28, 23.955], [2.683, 5.784, 22.378], [0.156, 2.282, 22.566], [5.402, 9.282, 22.567], [9.363, 3.805, 20.594], [9.188, 2.281, 23.956], [5.969, 2.343, 16.214], [9.237, 0.808, 17.515], [5.089, 0.531, 24.386], [2.89, 2.257, 20.302], [7.896, 0.533, 24.32], [10.336, 0.531, 24.384], [3.382, 7.354, 17.139], [0.633, 8.674, 15.555], [7.899, 4.034, 24.333], [7.643, 1.146, 16.279], [6.519, 0.532, 22.854], [7.93, 2.289, 22.372], [7.777, 9.226, 20.216], [0.159, 5.783, 22.571], [10.341, 4.03, 24.386], [4.407, 3.458, 17.088], [1.273, 0.532, 22.862], [9.188, 5.779, 23.958], [9.66, 3.631, 14.648], [6.049, 7.884, 14.427], [6.522, 7.532, 22.854], [6.711, 0.556, 20.719], [3.085, 5.658, 20.361], [5.008, 0.55, 16.883], [1.672, 0.542, 20.729], [2.681, 2.278, 22.38], [8.398, 5.718, 20.337], [5.404, 2.282, 22.566], [0.32, 3.751, 19.093], [6.883, 4.136, 20.659], [7.902, 5.481, 18.481], [5.686, 4.858, 18.448], [2.949, 9.079, 18.231], [9.938, 7.707, 10.471], [3.421, 8.498, 15.51], [1.565, 5.949, 11.479], [5.037, 2.182, 14.505], [6.033, 6.079, 12.337], [5.642, 8.7, 12.344], [6.831, 9.28, 15.883], [0.527, 0.858, 16.961], [2.333, 0.121, 15.93], [-0.006, 3.886, 12.142], [8.984, 4.738, 16.431], [5.665, 5.693, 14.595], [4.049, 0.558, 19.962], [1.975, 7.51, 14.157], [8.9, 0.415, 19.499], [2.975, 5.606, 18.363], [7.623, 10.041, 13.441]]}, "notes_on_the_results": {"known_limit": "Where our DFT code holds a lanthanide's 4f shell in the core, it uses pslibrary's PAW files with an added f projector. That projector was set by agreement with VASP, so a repeat in VASP isn't wholly independent. "}, "run_times": ["melt and quench of 2 cells with the learned potential PET-MAD, 64 runs (164 atoms): 2,513 to 6,662 s each on 4 vCPUs (AMD EPYC, Intel Xeon).", "r²SCAN relaxation in our DFT code, 128 runs (164 atoms): 166 to 1,082 s each on 16 vCPUs (AMD EPYC, Intel Xeon).", "HSE06 single point in our DFT code, 4 runs (164 atoms): 564 to 1,004 s each on 16 vCPUs (AMD EPYC, Intel Xeon)."]}